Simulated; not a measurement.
{"formula": "Mg4CdTe5", "space_group": "P3m1", "property": "effective masses", "method": {"name": "r²SCAN+rVV10 without spin–orbit coupling or phonons, as the bare bands' conductivity masses, averaged over each edge's carriers at 300 K", "program": "The DFT code and BoltzTraP2 26.3.1", "known_error": "In our tests against HSE06 with spin–orbit coupling, r²SCAN's mean masses were 8% off for the electrons of 12 semiconductors and 13% off for the holes of nine, which were mostly too light."}, "notes": ["A carrier's mass is the harmonic mean over directions.", "The distance to the next band is the least at one k-point, among the states within 0.1 eV of the edge.", "Spin–orbit coupling on its heavy atoms can change the masses markedly.", "Spin–orbit coupling splits a degenerate valence top, and can make the holes' density-of-states mass lighter.", "Values are capped at 50 mₑ. A heavier mass is only rough, and the interpolation's noise can make it far too light.", "The remaining notes are on the crystal's structure and ground state.", "The gap in r²SCAN+rVV10 is typically 20 to 30% too narrow, by our tests.", "With spin–orbit coupling a gap in r²SCAN+rVV10 is usually too narrow, so it needn't be nearer the real one than the gap without."], "caution": "The crystal's structure or ground state is in some doubt; see the notes after the results.", "values": {"electron_mass_mₑ": 0.25, "electron_masses_by_direction_mₑ": {"in the ab plane": 0.17, "along c": 3.4}, "electron_density_of_states_mass_mₑ": 0.26, "effective_density_of_conduction_states_at_300_K_per_cm3": 3.4e+18, "conduction_bottom_at": "Γ", "distance_to_the_next_conduction_band_eV": 0.41, "hole_mass_mₑ": 1.0, "hole_masses_by_direction_mₑ": {"in the ab plane": 0.67, "along c": "over 50"}, "hole_density_of_states_mass_mₑ": 1.3, "effective_density_of_valence_states_at_300_K_per_cm3": 3.9e+19, "valence_top_at": "Γ", "distance_to_the_next_valence_band_eV": 0.0}, "structure": {"cell": {"a": 4.57, "c": 37.234}, "sites": [["Mg", "1a", 0, 0, 0], ["Mg", "1a", 0, 0, 0.199], ["Mg", "1a", 0, 0, 0.3981], ["Mg", "1a", 0, 0, 0.5997], ["Mg", "1a", 0, 0, 0.8012], ["Mg", "1b", "1/3", "2/3", 0.0995], ["Mg", "1b", "1/3", "2/3", 0.2986], ["Mg", "1b", "1/3", "2/3", 0.9005], ["Cd", "1b", "1/3", "2/3", 0.498], ["Cd", "1b", "1/3", "2/3", 0.6995], ["Te", "1a", 0, 0, 0.124], ["Te", "1a", 0, 0, 0.323], ["Te", "1a", 0, 0, 0.5247], ["Te", "1a", 0, 0, 0.7261], ["Te", "1a", 0, 0, 0.925], ["Te", "1b", "1/3", "2/3", 0.0245], ["Te", "1b", "1/3", "2/3", 0.2235], ["Te", "1b", "1/3", "2/3", 0.4221], ["Te", "1b", "1/3", "2/3", 0.6236], ["Te", "1b", "1/3", "2/3", 0.8254]], "relaxed_in": "r²SCAN+rVV10", "starting_structure": "a calculated one from the Alexandria database"}, "ground_state": {"method": "r²SCAN+rVV10", "program": "dft", "energy_above_hull_meV_per_atom": 1, "magnetic_order": "none"}, "notes_on_the_results": {"notes": ["Holes, whose edge lies at Γ: 0.67 mₑ in the ab plane and over 960 along c, with a harmonic mean of 1.00. Their density-of-states mass, with all bands and valleys, is 1.33 mₑ. Two bands meet at the edge.", "The remaining notes are on the crystal's structure and ground state.", "The ground state's band edges weren't searched for again with spin–orbit coupling, so its gap with that may be too wide."]}, "run_times": {"this_property": ["r²SCAN+rVV10 single point with band energies, 6 runs (20 atoms, 25 k-points): from 17 s (bands at 19 k-points) to 97 s (bands at 320 k-points) on 16 vCPUs (AMD EPYC), summing to 4.9 min.", "r²SCAN+rVV10 single point with band energies (20 atoms, 25 k-points, bands at 1 k-point): 18 s on 4 vCPUs (AMD EPYC).", "BoltzTraP2, band interpolation and Boltzmann transport (20 atoms, 9 bands, 141 irreducible k-points): 7 s on 4 vCPUs (AMD EPYC).", "Together these used 81 vCPU-minutes."]}}